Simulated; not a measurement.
{"material": "amorphous Ge₂₆Te₅₆Se₁₈", "family": "selector and phase-change alloys", "design": {"base": "Te", "second": "Se", "second_percent": 18, "third": "Ge", "third_percent": 26, "fourth": null, "fourth_percent": 0}, "nominal_atomic_percent": {"Ge": 26.0, "Se": 18.0, "Te": 56.0}, "method": "One cell of this glass, which learned potentials quenched from the melt and DFT then relaxed. One cell's values scatter about the glass's. The melts were cooled under a load, which was chosen to bring six trial glasses near their measured densities. So fast a quench leaves more disorder than a real glass has, and the composition may really crystallise or unmix. VASP then calculated the cells in r²SCAN+rVV10 at one k-point, without spin. A cell counts as relaxed if no force is over 0.15 eV/Å. A learned potential proposes how the ions follow a strain or a field, and directions in which it slides are pinned. That can leave one cell's modulus a fifth too high. The moduli are Voigt's averages, an upper bound. Neighbours are counted within 0.4 Å of the sum of their covalent radii but not across four-membered rings, and their means are over the atoms. The mean bond length averages each kind of bond's median. The formation energy is from the elements' crystals and molecules, whose runs had their own cutoff and k-meshes, with no correction. The electrons' responses are plain r²SCAN's. The spectrum is of independent electrons on a finer mesh, with the empty bands raised by HSE06's shift. Tauc's line is fitted where α is 100,000 to 400,000 per cm. The index is at 1550 nm, from that spectrum alone. The index leaves out the defects' absorption, below the Tauc gap or under 0.25 eV in r²SCAN. A nearly gapless cell's index can be a fifth from the others'.", "check_against_measurements": {"summary": "Against measurements on chalcogenide films and glasses, this method's mean error, and its root-mean-square error in a change, were: density 3% low and 4% (32 cases, and 1 with no value); Young's modulus 14% low and 20% (32 cases); index 7% high and 11% (18 cases); dielectric constant κ 4% high and 24% (8 cases, and 2 with no value); Tauc gap 22% low and 29% (27 cases). Over amorphous materials of all sorts, they were 1% high and 2% for 50 bond lengths, and 1% high and 13% for 53 coordination numbers. Between like materials the Tauc gap did no better than predicting no change. There were too few cases to judge dielectric constant κ. No formation energy or thermal conductivity was compared.", "properties": {"density": {"bar": "met", "least_change_taken_as_resolved": "10%"}, "Young's modulus": {"bar": "missed, with an error in a change of 20%, against a bar of 13% and 44% for predicting no change", "least_change_taken_as_resolved": "22%"}, "refractive index": {"bar": "missed, with an error in a change of 11%, against a bar of 3.5% and 22% for predicting no change", "least_change_taken_as_resolved": "13%"}, "mean bond length": {"bar": "missed, with an error in a change of 2.7% among films, against a bar of 2% and 22% for predicting no change", "least_change_taken_as_resolved": "4%"}, "mean coordination number": {"bar": "missed, with an error in a change of 13% (15% among films), against a bar of 10% and 69% for predicting no change", "least_change_taken_as_resolved": "17%"}}, "failed": {"Tauc gap, between like materials": "an error in a change of 29%, against a bar of 9% and 24% for predicting no change"}}, "atoms_in_the_cell": {"Ge": 26, "Se": 18, "Te": 56}, "density_g_per_cm3": 5.126, "youngs_modulus_gpa": 20.076, "mean_coordination": 2.64, "mean_bond_length_angstrom": 2.629, "formation_energy_ev_per_atom": 0.004, "refractive_index": 3.904, "tauc_gap_ev": 0.777, "bulk_modulus_gpa": 14.186, "shear_modulus_gpa": 7.941, "electronic_dielectric_constant": 12.943, "hse06_gap_between_levels_at_gamma_ev": 0.851, "failures": [], "structure_from_the_learned_potential": {"cubic_cell_side_angstrom": 14.973, "positions_angstrom": {"Ge": [[6.037, 8.905, 3.136], [3.356, 0.505, 3.293], [6.08, 10.618, 13.176], [3.276, 0.699, 14.22], [7.9, 11.511, 14.567], [6.034, 5.103, 7.579], [4.546, 3.325, 1.511], [9.744, 9.604, 5.228], [13.795, 0.35, 5.947], [10.887, 4.825, 13.551], [0.924, 2.415, 11.995], [4.79, 11.284, 9.684], [14.736, 9.256, 11.551], [4.956, 8.908, 10.354], [0.872, 8.031, 4.177], [10.458, 12.617, 7.62], [5.516, 1.851, 6.65], [7.813, 2.95, 9.34], [11.523, 0.798, 0.206], [14.121, 11.362, 14.394], [13.62, 7.459, 14.701], [5.788, 9.535, 6.869], [12.017, 11.835, 10.907], [3.828, 13.716, 6.873], [13.878, 3.668, 6.107], [11.192, 2.289, 3.587]], "Se": [[12.58, 9.531, 10.646], [7.648, 2.951, 6.902], [13.221, 13.592, 9.949], [2.331, 13.528, 14.521], [0.137, 5.569, 6.728], [14.832, 7.168, 12.701], [0.673, 11.184, 12.586], [3.933, 1.021, 11.926], [14.695, 2.21, 4.459], [2.563, 2.82, 2.691], [4.834, 7.797, 8.249], [2.19, 9.071, 2.541], [5.957, 4.239, 9.92], [12.82, 1.906, 1.862], [11.31, 7.287, 14.324], [9.185, 11.877, 5.72], [6.639, 11.335, 8.179], [13.877, 9.533, 0.883]], "Te": [[9.98, 13.91, 1.277], [7.493, 8.12, 5.424], [13.486, 0.167, 13.581], [10.378, 5.207, 1.261], [7.085, 8.657, 11.778], [1.517, 2.628, 14.544], [9.866, 0.195, 7.346], [5.918, 0.796, 4.297], [5.988, 4.689, 3.176], [12.354, 12.492, 2.406], [4.604, 12.42, 0.983], [14.572, 5.674, 1.37], [11.278, 14.901, 4.887], [5.461, 0.988, 0.664], [5.352, 12.713, 11.761], [9.649, 2.098, 13.862], [9.457, 8.387, 8.912], [2.197, 0.604, 5.917], [4.154, 9.956, 14.805], [5.288, 0.072, 8.543], [5.151, 12.831, 4.78], [9.049, 5.907, 7.78], [8.195, 13.984, 13.892], [11.481, 4.277, 5.201], [0.502, 13.481, 4.939], [13.71, 2.117, 8.206], [4.082, 6.879, 2.758], [8.027, 0.511, 10.292], [1.565, 4.431, 10.452], [9.594, 11.731, 9.947], [10.153, 4.084, 9.598], [11.689, 12.381, 13.497], [10.019, 10.134, 13.925], [13.507, 7.174, 3.378], [10.253, 9.457, 2.665], [13.311, 2.695, 12.085], [2.646, 11.878, 8.295], [2.163, 5.921, 4.958], [8.994, 2.894, 2.327], [10.522, 1.208, 11.336], [7.205, 11.64, 2.123], [13.892, 4.628, 9.787], [3.683, 3.599, 6.772], [13.106, 12.486, 7.493], [3.134, 7.765, 11.724], [11.445, 8.85, 7.035], [4.355, 4.657, 14.226], [13.288, 10.91, 4.816], [8.41, 7.544, 1.872], [4.09, 10.076, 4.93], [7.034, 5.229, 14.842], [1.732, 0.169, 10.963], [0.285, 9.48, 6.263], [1.4, 8.542, 9.674], [14.83, 13.156, 1.214], [8.445, 5.25, 12.434]]}}, "structure_relaxed_by_dft": {"cubic_cell_side_angstrom": 15.018, "positions_angstrom": {"Ge": [[5.653, 8.717, 3.038], [3.219, 0.498, 3.485], [6.278, 10.582, 13.117], [3.322, 0.629, 14.212], [8.11, 11.506, 14.555], [6.036, 5.186, 7.5], [4.509, 3.207, 1.69], [9.642, 9.552, 5.162], [13.787, 0.777, 5.951], [10.908, 4.819, 13.788], [0.892, 2.397, 12.002], [4.841, 11.155, 9.597], [14.871, 9.227, 11.517], [5.049, 8.801, 10.273], [0.776, 8.011, 3.964], [10.551, 12.679, 7.61], [5.563, 1.799, 6.825], [7.754, 3.186, 9.582], [11.598, 0.75, 0.364], [14.314, 11.34, 14.423], [13.523, 7.54, 14.573], [5.758, 9.375, 6.726], [12.186, 11.839, 10.93], [3.813, 13.694, 6.888], [13.632, 4.084, 6.363], [11.225, 2.489, 3.664]], "Se": [[12.733, 9.538, 10.554], [7.681, 2.94, 7.133], [13.315, 13.641, 9.916], [2.537, 13.397, 14.23], [14.758, 6.055, 6.968], [0.081, 7.271, 12.851], [0.732, 11.176, 12.534], [4.0, 1.043, 11.936], [14.591, 2.754, 4.673], [2.456, 2.809, 2.79], [4.736, 7.714, 8.154], [2.172, 8.624, 2.2], [5.991, 4.66, 9.985], [12.889, 1.902, 2.017], [11.397, 7.294, 13.582], [9.286, 11.88, 5.701], [6.638, 11.173, 8.008], [13.764, 9.54, 0.858]], "Te": [[10.061, 13.854, 1.335], [7.453, 8.0, 5.242], [13.596, 0.146, 13.814], [10.304, 5.399, 1.428], [7.222, 8.573, 11.653], [1.556, 2.55, 14.562], [9.831, 0.169, 7.328], [5.889, 0.768, 4.411], [5.972, 4.454, 3.432], [13.149, 12.792, 2.769], [4.869, 12.253, 0.933], [14.214, 5.633, 1.198], [11.248, 0.087, 4.885], [5.424, 0.886, 0.747], [5.493, 12.617, 11.626], [9.717, 2.099, 14.085], [9.523, 8.506, 8.915], [2.181, 0.601, 6.125], [4.336, 9.837, 14.713], [5.594, 14.772, 8.442], [5.133, 12.906, 4.738], [9.149, 5.968, 7.857], [8.401, 14.064, 14.095], [11.152, 4.425, 5.403], [0.268, 14.076, 4.518], [13.562, 2.426, 8.413], [3.929, 6.551, 2.991], [7.84, 0.867, 10.769], [1.468, 4.497, 10.554], [9.739, 11.822, 9.97], [10.179, 4.187, 9.79], [11.852, 12.37, 13.533], [10.232, 10.075, 13.967], [13.412, 7.093, 3.354], [10.347, 9.45, 2.655], [13.324, 2.706, 12.387], [2.657, 11.817, 8.302], [1.91, 6.084, 5.313], [9.065, 2.951, 2.196], [10.507, 1.374, 11.413], [7.336, 11.384, 2.058], [13.788, 4.769, 10.119], [3.759, 3.564, 7.062], [13.196, 12.552, 7.507], [3.237, 7.669, 11.657], [11.432, 8.722, 6.878], [4.291, 4.553, 14.441], [12.882, 10.824, 4.823], [8.445, 7.63, 1.532], [4.016, 10.044, 4.914], [6.998, 5.168, 0.063], [1.833, 0.206, 10.912], [0.409, 10.094, 5.55], [1.491, 8.498, 9.651], [0.551, 12.981, 1.053], [8.457, 5.158, 12.65]]}}, "run_times": ["melt and quench on a learned NEP in LAMMPS, and an anneal on PET-MAD-S 1.6, 6 runs (100 atoms): 865 to 979 s each on 4 vCPUs (AMD EPYC, Intel Xeon).", "r²SCAN+rVV10 relaxation in VASP, 6 runs (100 atoms): 623 to 1,813 s each on 16 vCPUs (AMD EPYC, Intel Xeon).", "r²SCAN response to a field in VASP, with no result, 2 runs: 122 to 12,074 s each on 16 vCPUs (AMD EPYC).", "r²SCAN+rVV10 elastic constants in VASP, 6 runs (100 atoms): 952 to 4,220 s each on 16 vCPUs (AMD EPYC).", "HSE06 levels in VASP, 4 runs (100 atoms): 174 to 310 s each on 16 vCPUs (AMD EPYC, Intel Xeon).", "r²SCAN optical spectrum in VASP, 4 runs (100 atoms): 652 to 901 s each on 16 vCPUs (AMD EPYC, Intel Xeon).", "r²SCAN response to a field in VASP, 2 runs (100 atoms): 3,014 to 3,652 s each on 16 vCPUs (AMD EPYC).", "r²SCAN+rVV10 force constants in VASP, 2 runs (100 atoms): 642 to 811 s each on 16 vCPUs (AMD EPYC)."]}